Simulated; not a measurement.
{"formula": "YSc14Zr", "space_group": "P4/mmm", "property": "orbital make-up of the electronic states", "method": {"name": "r²SCAN, with Löwdin's projections of the states", "program": "our DFT code", "known_error": "In our tests on 61 crystals, our DFT code and VASP agreed within 0.05 eV on a centre and 1 point on a share nine times in ten, but another choice of orbitals often changes a share by 10 to 60% of itself, and typically moves a centre by 0.1 eV, or by 0.3 for an early metal's d and 0.7 for a metal's p."}, "notes": ["Our DFT code projects the states on free atoms' orbitals, made orthogonal by Löwdin's method, and our own script averages over energy, so counts and shares are approximate.", "A shell's centre is the mean energy of the middle 80% of its filled states, over all its element's atoms, and its marks are the means around their 10% and 90% points. Its count includes its share of the bonds, so a formally empty shell has one too.", "Energies are from the Fermi level, and states are counted down to −17 eV. A shell may have gaps between its marks, so its centre is a mean and needn't be a level. Weight in a distant band can pull a mark far out, and the centre too.", "Densities of states are of both spins, and are converged to about 5%, except beside narrow peaks and in dips. Those at the Fermi level are averaged over about 0.1 eV, so beside a steep edge they take in its tail.", "The rest of the states lies in shells that aren't named, such as most elements' outer s, or in no orbital, as between the atoms. Most metals' empty p shells aren't projected on, so their neighbours' counts and shares take in part of that weight.", "The d shells of Y and Sc are wide enough to take in part of the neighbours' states, so their weight in the filled states and at the Fermi level can be too high.", "The remaining notes are on the crystal's structure and ground state.", "r²SCAN can give a metal moments that are too large, or that the real one lacks, and can choose the wrong order."], "structure": {"cell": {"a": 6.808, "c": 8.758}, "sites": [["Y", "1a", 0, 0, 0], ["Sc", "1b", 0, 0, 0.5], ["Sc", "1d", 0.5, 0.5, 0.5], ["Sc", "2e", 0, 0.5, 0.5], ["Sc", "2f", 0, 0.5, 0], ["Sc", "8r", 0.2557, 0.2557, 0.249], ["Zr", "1c", 0.5, 0.5, 0]], "relaxed_in": "r²SCAN", "starting_structure": "a calculated one from the Alexandria database"}, "values": {"filled_shells": {"Y 4d": {"electrons_per_atom": 2.5, "centre_eV": -1.01, "lower_mark_eV": -2.2, "upper_mark_eV": -0.3}, "Sc 3d": {"electrons_per_atom": 1.8, "centre_eV": -0.85, "lower_mark_eV": -2.0, "upper_mark_eV": -0.2}, "Zr 4d": {"electrons_per_atom": 3.3, "centre_eV": -0.93, "lower_mark_eV": -2.0, "upper_mark_eV": -0.3}}, "states_at_the_fermi_level_per_eV_per_atom": 1.02, "mean_states_per_eV_per_atom_in_ranges_from_the_fermi_level": {"−1.5 to 0 eV": 1.24, "−0.3 to 0 eV": 1.21, "0 to 0.3 eV": 0.98, "0 to 1.5 eV": 1.62}, "shares_at_the_fermi_level_percent": {"Sc 3d": 73, "Zr 4d": 4, "Y 4d": 4, "the rest": 19}, "states_at_the_fermi_level_per_eV_per_atom_of_its_element": {"Y 4d": 0.57, "Sc 3d": 0.85, "Zr 4d": 0.72}}, "ground_state": {"method": "r²SCAN", "program": "our DFT code", "energy_above_hull_meV_per_atom": 78, "magnetic_order": "antiferromagnetic"}, "notes_on_the_results": {"notes": ["Within 1.5 eV of the Fermi level the density of states, per eV and atom and averaged over about 0.1 eV, is highest (2.11) at +1.05 eV. Within 1.5 eV of the Fermi level it is lowest (0.85) at −1.40 eV."]}, "run_times": {"this_property": ["Our DFT code, r²SCAN single point with density of states, 2 runs (32 atoms, 75 k-points, 400-point k-mesh for the density of states, spin-polarised): 3.0 to 7.5 min each on 16 vCPUs (AMD EPYC)."]}}